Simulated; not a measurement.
{"formula": "NiPa4O10", "space_group": "P-1", "property": "relaxed structure and formation energy", "method": {"name": "r²SCAN+U (U = 2.4 eV on Ni)", "program": "dft", "known_error": "On oxides and halides with a U in our tests, it missed measured formation enthalpies by 0.03 eV per atom and volumes by 1% on average."}, "notes": ["A learned potential took the relaxation's first steps, and DFT finished it. No distortion of lower symmetry was looked for, except any that an order of spins or orbitals brings, so the crystal may be unstable against one.", "The values with spin–orbit coupling rest on a further run, with no atom moved and the spins started along c. All the others leave it out. With Pa to Cm we haven't tested the coupling's effect on the formation energy against measurement, and it can differ much between functionals and between programs.", "The hull is built from a list of measured and predicted phases of these elements, in the same method. Most of those were relaxed by a learned potential and then loosely by DFT, which in a few left the potential's cell as it was.", "The energies of the metals with a U, and of O₂, F₂ and Cl₂, each have a shift that is fitted to measured formation enthalpies.", "The states at the Fermi level are averaged over about 0.1 eV.", "A label such as Pa1 counts that element's sites, in the structure's order.", "The formation energy is relative to Ni's fitted energy, tetragonal Pa and O₂'s fitted energy.", "Our list of phases has no other structure of this formula, so none was compared.", "Few compounds of Pa have been made, so a missing competing phase is likelier than usual.", "Protactinium has no stable isotope, so this crystal is radioactive.", "r²SCAN+U can choose the wrong magnetic order, or give one to a crystal that really has none.", "With a U, an order of the d orbitals can distort a crystal far more than it really does."], "caution": "Some of these results are doubtful; see the notes after them.", "structure": {"cell": {"a": 5.381, "b": 6.5, "c": 6.568, "alpha": 81.13, "beta": 66.25, "gamma": 67.47}, "sites": [["Ni", "1a", 0, 0, 0], ["Pa", "2i", 0.1969, 0.3982, 0.1921], ["Pa", "2i", 0.3962, 0.8076, 0.3988], ["O", "2i", 0.0385, 0.0937, 0.3012], ["O", "2i", 0.1391, 0.2985, 0.8963], ["O", "2i", 0.2435, 0.5063, 0.5067], ["O", "2i", 0.3829, 0.6807, 0.1086], ["O", "2i", 0.4943, 0.8841, 0.6818]], "relaxed_in": "r²SCAN+U (U = 2.4 eV on Ni)", "before_relaxation": {"source": "a calculated one from the Alexandria database", "space_group": "I4/m", "cell": {"a": 8.542, "c": 5.396}, "sites": [["Ni", "2a", 0, 0, 0], ["Pa", "8h", 0.2046, 0.3975, 0], ["O", "4d", 0, 0.5, 0.25], ["O", "16i", 0.1024, 0.2106, 0.2598]]}}, "values": {"formation_energy_eV_per_atom": -3.561, "energy_above_hull_meV_per_atom": 130, "band_gap_eV": 0.0, "states_at_fermi_level_per_eV_per_atom": 0.55, "unenhanced_sommerfeld_coefficient_mJ_per_K2_per_mol_of_atoms": 1.29, "density_g_per_cm3": 9.77, "volume_Å3_per_atom": 12.95, "magnetic_order": "ferrimagnetic", "kind_of_order_is_decided_in_this_method": true, "net_moment_μB_per_formula_unit": 0.0, "formation_energy_with_spin_orbit_eV_per_atom": -3.586, "band_gap_with_spin_orbit_eV": 0.0, "states_at_fermi_level_with_spin_orbit_per_eV_per_atom": 0.85, "dimensions_of_bonding": 3, "is_polar": false, "nearest_neighbours_Å": {"Pa–O": 2.23, "Ni–O": 2.25}, "neighbours": {"Ni": "8 O (2 at 2.25, 2 at 2.26 and 4 at 2.55 Å) [NiO₈ cube]", "Pa1 and Pa2": "8 O at 2.23 to 2.42 Å [PaO₈ cube]", "O1 and O2": "1 Ni at 2.25 to 2.26 Å and 3 Pa at 2.29 to 2.38 Å", "O3": "4 Pa at 2.31 to 2.42 Å", "O4 and O5": "3 Pa at 2.23 to 2.31 Å and 1 Ni at 2.55 Å"}, "shortest_distances_of_other_pairs_Å": {"Ni–Pa": 3.69, "Pa–Pa": 3.69}, "lowest_mixture_of_other_formulas": [{"formula": "Pa2O5", "space_group": "R-3m", "share_of_atoms": 0.933, "formation_energy_eV_per_atom": -3.954, "structure_is_from": "our own calculations"}, {"formula": "Ni", "share_of_atoms": 0.067}], "energy_above_that_mixture_meV_per_atom": 130}, "notes_on_the_results": {"notes": ["The crystal's relaxation began in space group I4/m with 15 atoms in the primitive cell, and didn't keep that symmetry.", "Through its 8 O, Ni shares edges with 12 Pa. Through its 8 O, each Pa shares edges with 3 Ni and 9 Pa.", "The lowest calculated mixture of competing phases rests on the fitted energy of Ni, with which that metal's compounds are usually off by 0.1 eV for each of its atoms, and seldom by over 0.3. Alloys and other metal-rich compounds of Ni are left out in r²SCAN+U, and one of them might lower the mixture.", "Occupations of the d shells' natural orbitals, out of 1 for each spin, with U = 2.4 eV on Ni: Ni, majority 1.00, 0.99 × 4 and minority 0.99 × 3, 0.62, 0.06.", "The electrons with a U may settle in several states, and this is the lowest that a search found in this cell. The orbitals with a U have less symmetry than the starting structure, and the atoms were free to follow.", "Its Fermi level lies about 0.4 eV above a gap of about 1.7 eV, with 2 electrons between them for every 15 atoms. r²SCAN puts the filled 5f levels of protactinium too high and the empty ones too low, which can close a gap, and then makes its magnetic order unreliable.", "Spin–orbit coupling's change in the states at the Fermi level is so large that it may come from a sharp peak in the density of states, and is then unreliable.", "The crystal comes out as a metal with its U, which suits insulators: a U favours moments, and an order of charges or orbitals that would open a gap can be missed."]}, "run_times": {"relaxation_and_ground_state": ["The learned potential PET-OMat, first guess at the structure, which DFT may not use (15 atoms): 10 s on 4 vCPUs (AMD EPYC).", "r²SCAN+U single point, 8 runs (15 atoms, spin-polarised): from 52 s (36 k-points, light settings) to 4.6 min (45 k-points) on 4 vCPUs (Intel Xeon), summing to 17 min.", "r²SCAN+U single point, 21 runs: from 43 s (15 atoms, 120 k-points, light settings) to 14 min (30 atoms, 72 k-points, spin-polarised, light settings) on 16 vCPUs, summing to 84 min.", "r²SCAN+U single point, 2 runs (spin-polarised): 12 min (60 atoms, 140 k-points) and 41 min (30 atoms, 280 k-points) on 32 vCPUs.", "r²SCAN+U search for the lowest filling of the orbitals, 3 runs (15 atoms, 3×3×3 k-mesh, spin-polarised, light settings): 70 s to 5.9 min each on 4 vCPUs (Intel Xeon), summing to 10 min.", "r²SCAN+U relaxation, 3 runs (spin-polarised): from 3.2 min (15 atoms, 252 k-points, 6 steps) to 68 min (30 atoms, 120 k-points, 16 steps) on 16 vCPUs, summing to 94 min.", "r²SCAN+U relaxation (60 atoms, 50 k-points, spin-polarised, 7 steps): 95 min on 32 vCPUs (AMD EPYC).", "r²SCAN+U relaxation, with its SCF unconverged (60 atoms, 50 k-points, spin-polarised): 22 min on 16 vCPUs (Intel Xeon).", "r²SCAN+U single point with band energies, 3 runs (15 atoms, 560 k-points, spin-polarised): from 2.5 min (bands at 58 k-points) to 6.2 min (bands at 302 k-points) on 16 vCPUs, summing to 15 min.", "r²SCAN+U single point with density of states (15 atoms, 150 k-points, 1,200-point k-mesh for the density of states, spin-polarised): 2.6 min on 16 vCPUs (Intel Xeon).", "r²SCAN+U+SOC single point with density of states (15 atoms, 150 k-points, 1,200-point k-mesh for the density of states): 7.9 min on 16 vCPUs (AMD EPYC).", "Together these used 141 vCPU-hours."]}}